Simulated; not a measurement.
{"material": "amorphous Hf₁O₁.₇₁N₀.₁₉ on GaSb", "family": "amorphous insulators on silicon, germanium and other cubic channels", "design": {"channel": "GaSb", "host": "Hf", "guest": "Hf", "share": 0.3, "nitrogen": 0.1}, "what": "one periodic stack of amorphous Hf₁O₁.₇₁N₀.₁₉ and GaSb(001), with two interfaces", "formula": "Ga48Hf53N12O100Sb40", "method": "A stack is periodic, with two abrupt interfaces on GaSb(001), and has no native oxide, interlayer, hydrogen or fixed charge. Both of the channel's faces end in Ga. The insulator has just enough extra anions to take the electrons of the faces' cut bonds. The insulator was melted and quenched between the faces by the learned potential PET-MAD, with every mass set to 25 u, under restraints that keep the channel whole, its back bonds free of anions, the anions apart and the film unpolarised. Then r²SCAN relaxed it for up to about eight steps at one k-point, with the channel's inner planes held, and lined up the two sides by the potentials at their atoms. The insulator's edges are medians over 6 cells of the glass alone, which PET-MAD quenched and r²SCAN relaxed. They are from PBE0 with 1/ε∞ of exact exchange, in one snapshot of PET-MAD's zero-point and 300 K vibrations. The channel's edges are HSE06's at r²SCAN's lattice, with the valence edge raised as spin–orbit coupling raises r²SCAN's. The code is our DFT code, but for the channel's lattice and spin–orbit shift and the glass's ε∞, which are VASP's.", "check_against_measurements": {"summary": "This method failed its check, against internal photoemission from one group on 12 channels and photoemission from seven groups on silicon. Between channels, a change in the insulator's conduction edge over the channel's valence edge was 0.68 eV off (root mean square), where 0.5 was allowed and predicting no change gives 0.70. A change of insulator was 0.69 eV off for electrons, against 0.64, and 0.87 for holes, against 0.92. Without silica, both were about twice as far off as predicting no change. Against internal photoemission, the conduction edges of insulators other than silica lay 0.5 eV too low on silicon, on average, and 0.5 eV too high on germanium. Barriers for holes were 0.7 eV too high on average, and Al₂O₃'s and HfO₂'s on silicon 0.9 to 2.3 eV too high. Nine of the alloy channels weren't compared, SiGe among them. The channel's gap, which the barrier for electrons subtracts, is unchecked, as are the density, the permittivity and the bonds.", "properties": {}}, "caveats": ["The potential feels no long-range field, and it sets where the ions near the interface end up, and so the interface's dipole. Melting eight pairs again in r²SCAN moved their mean barriers by up to 0.7 eV, and the standard errors leave that out.", "A stack has a gap if r²SCAN gives it over 0.3 eV at its one k-point. The others are averaged in, and the mean is unsound if they are the majority.", "By our own rule, a cell is partly crystallised if its cations' strongest Bragg peak is over half a perfect crystal's. Glassy ones have 0.15 to 0.4 of it, and some lie between.", "The hybrid's gaps of these glasses can miss those of real films by about 2 eV either way. Silica's is 9.9 eV against a measured 8.9 (Afanas'ev and Stesmans, 2000)."], "this_stack": {"electron_barrier_ev": 1.687, "hole_barrier_ev": 3.093, "r2scan_gap_at_one_k_point_ev": 0.994}, "mean_of_all_stacks": {"electron_barrier_ev": 2.028, "hole_barrier_ev": 2.752, "percent_with_a_gap": 90.0}, "partly_crystallised": false, "strongest_bragg_peak_of_the_cations": 0.177, "mean_atom_of_the_channel_faces": {"bonds_to_insulator_anions": 2.0, "bonds_to_insulator_cations": 0.062, "bonds_along_the_face": 0.0, "share_with_under_four_bonds": 0.062}, "largest_force_left_ev_angstrom": 0.532, "quench_ps": 13.8, "structure_from_learned_potential": {"lattice_angstrom": [[12.272, 0.0, 0.0], [0.0, 12.272, 0.0], [0.0, 0.0, 31.539]], "sites_fractional": [["Ga", 0.0413, 0.0184, 0.4799], ["Ga", 0.2122, 0.2056, 0.4953], ["Ga", 0.002, 0.5051, 0.487], ["Ga", 0.3027, 0.7732, 0.4921], ["Ga", 0.4778, 0.9684, 0.5069], ["Ga", 0.7054, 0.2542, 0.4932], ["Ga", 0.5503, 0.5345, 0.4789], ["Ga", 0.7249, 0.7413, 0.486], ["Sb", 0.1216, 0.363, 0.4421], ["Sb", 0.3792, 0.1203, 0.4493], ["Sb", 0.1363, 0.8599, 0.4386], ["Sb", 0.3827, 0.6269, 0.4371], ["Sb", 0.6296, 0.3767, 0.4318], ["Sb", 0.8661, 0.1263, 0.4472], ["Sb", 0.6094, 0.8796, 0.4411], ["Sb", 0.8695, 0.627, 0.4395], ["Ga", 0.993, 0.2465, 0.3919], ["Ga", 0.2546, 0.0021, 0.3933], ["Ga", 0.9988, 0.7461, 0.3904], ["Ga", 0.2472, 0.4955, 0.3918], ["Ga", 0.4924, 0.2434, 0.3917], ["Ga", 0.7464, 0.9992, 0.3932], ["Ga", 0.501, 0.7531, 0.3882], ["Ga", 0.7561, 0.5051, 0.3875], ["Sb", 0.125, 0.125, 0.3405], ["Sb", 0.375, 0.375, 0.3405], ["Sb", 0.125, 0.625, 0.3405], ["Sb", 0.375, 0.875, 0.3405], ["Sb", 0.625, 0.125, 0.3405], ["Sb", 0.875, 0.375, 0.3405], ["Sb", 0.625, 0.625, 0.3405], ["Sb", 0.875, 0.875, 0.3405], ["Ga", 0.0, 0.0, 0.2918], ["Ga", 0.25, 0.25, 0.2918], ["Ga", 0.0, 0.5, 0.2918], ["Ga", 0.25, 0.75, 0.2918], ["Ga", 0.5, 0.0, 0.2918], ["Ga", 0.75, 0.25, 0.2918], ["Ga", 0.5, 0.5, 0.2918], ["Ga", 0.75, 0.75, 0.2918], ["Sb", 0.125, 0.375, 0.2432], ["Sb", 0.375, 0.125, 0.2432], ["Sb", 0.125, 0.875, 0.2432], ["Sb", 0.375, 0.625, 0.2432], ["Sb", 0.625, 0.375, 0.2432], ["Sb", 0.875, 0.125, 0.2432], ["Sb", 0.625, 0.875, 0.2432], ["Sb", 0.875, 0.625, 0.2432], ["Ga", 0.0, 0.25, 0.1946], ["Ga", 0.25, 0.0, 0.1946], ["Ga", 0.0, 0.75, 0.1946], ["Ga", 0.25, 0.5, 0.1946], ["Ga", 0.5, 0.25, 0.1946], ["Ga", 0.75, 0.0, 0.1946], ["Ga", 0.5, 0.75, 0.1946], ["Ga", 0.75, 0.5, 0.1946], ["Sb", 0.125, 0.125, 0.1459], ["Sb", 0.375, 0.375, 0.1459], ["Sb", 0.125, 0.625, 0.1459], ["Sb", 0.375, 0.875, 0.1459], ["Sb", 0.625, 0.125, 0.1459], ["Sb", 0.875, 0.375, 0.1459], ["Sb", 0.625, 0.625, 0.1459], ["Sb", 0.875, 0.875, 0.1459], ["Ga", 0.9988, 0.9922, 0.0948], ["Ga", 0.2564, 0.2471, 0.0988], ["Ga", 0.0088, 0.4912, 0.0976], ["Ga", 0.2452, 0.7548, 0.0957], ["Ga", 0.5076, 0.9927, 0.0999], ["Ga", 0.7482, 0.2533, 0.0935], ["Ga", 0.5015, 0.5009, 0.0928], ["Ga", 0.7562, 0.7445, 0.0971], ["Sb", 0.1497, 0.3839, 0.0493], ["Sb", 0.3715, 0.1088, 0.0534], ["Sb", 0.113, 0.8627, 0.0418], ["Sb", 0.378, 0.6427, 0.0462], ["Sb", 0.6279, 0.3763, 0.0393], ["Sb", 0.8794, 0.125, 0.045], ["Sb", 0.6588, 0.9006, 0.0543], ["Sb", 0.8768, 0.6019, 0.0473], ["Ga", 0.0474, 0.2278, 0.0088], ["Ga", 0.2242, 0.0225, 0.0026], ["Ga", 0.0096, 0.6939, 0.9925], ["Ga", 0.2389, 0.5389, 0.993], ["Ga", 0.4974, 0.2203, 0.0043], ["Ga", 0.7337, 0.0496, 0.986], ["Ga", 0.5131, 0.7963, 0.0141], ["Ga", 0.7903, 0.4724, 0.9842], ["O", 0.5145, 0.4772, 0.5362], ["Hf", 0.805, 0.2042, 0.7124], ["O", 0.9432, 0.3249, 0.6084], ["O", 0.5887, 0.0386, 0.896], ["Hf", 0.0488, 0.4431, 0.9228], ["O", 0.881, 0.2528, 0.7733], ["Hf", 0.8307, 0.4286, 0.5795], ["N", 0.5779, 0.1858, 0.8357], ["O", 0.8409, 0.4829, 0.6431], ["O", 0.29, 0.4587, 0.7653], ["O", 0.137, 0.2041, 0.6096], ["O", 0.5251, 0.4233, 0.6779], ["Hf", 0.5183, 0.997, 0.836], ["Hf", 0.3117, 0.231, 0.6024], ["O", 0.8714, 0.4615, 0.833], ["O", 0.5659, 0.8257, 0.7211], ["O", 0.2678, 0.2752, 0.8751], ["O", 0.3383, 0.079, 0.5849], ["Hf", 0.8207, 0.8811, 0.7919], ["Hf", 0.6974, 0.4557, 0.6776], ["O", 0.1276, 0.0951, 0.749], ["Hf", 0.1835, 0.7806, 0.8043], ["Hf", 0.8129, 0.4411, 0.7717], ["Hf", 0.9794, 0.3698, 0.6713], ["Hf", 0.4352, 0.8314, 0.7638], ["Hf", 0.1553, 0.5632, 0.6457], ["Hf", 0.1357, 0.2027, 0.9149], ["Hf", 0.2482, 0.387, 0.8257], ["O", 0.6531, 0.4403, 0.6051], ["O", 0.2987, 0.5048, 0.682], ["O", 0.7837, 0.6891, 0.8796], ["O", 0.7898, 0.5931, 0.5788], ["Hf", 0.7346, 0.1728, 0.811], ["Hf", 0.0386, 0.9589, 0.746], ["O", 0.8449, 0.1193, 0.8565], ["O", 0.0876, 0.3888, 0.8004], ["Hf", 0.8418, 0.9312, 0.6595], ["Hf", 0.393, 0.7687, 0.5855], ["O", 0.3506, 0.4797, 0.8664], ["O", 0.2429, 0.747, 0.8613], ["Hf", 0.7394, 0.7508, 0.9404], ["O", 0.3003, 0.9144, 0.7889], ["O", 0.198, 0.5074, 0.5805], ["O", 0.6961, 0.3379, 0.7947], ["O", 0.7624, 0.8378, 0.528], ["O", 0.1042, 0.933, 0.8093], ["O", 0.6389, 0.9508, 0.6371], ["N", 0.2639, 0.2418, 0.7827], ["Hf", 0.143, 0.8339, 0.6613], ["O", 0.7379, 0.3307, 0.5444], ["Hf", 0.001, 0.6686, 0.7257], ["O", 0.6946, 0.9858, 0.8231], ["Hf", 0.2163, 0.976, 0.5611], ["O", 0.7171, 0.7344, 0.7892], ["Hf", 0.8803, 0.6627, 0.6324], ["O", 0.1435, 0.4919, 0.8667], ["O", 0.1613, 0.8621, 0.7234], ["O", 0.4143, 0.675, 0.714], ["O", 0.624, 0.6161, 0.6723], ["O", 0.8391, 0.6679, 0.6974], ["O", 0.5249, 0.3529, 0.8998], ["N", 0.8757, 0.8908, 0.8574], ["O", 0.5102, 0.9934, 0.7669], ["O", 0.34, 0.764, 0.932], ["O", 0.6094, 0.1429, 0.977], ["O", 0.7638, 0.0615, 0.6848], ["Hf", 0.5126, 0.2485, 0.6739], ["O", 0.333, 0.5244, 0.9452], ["N", 0.4393, 0.6021, 0.6057], ["Hf", 0.2241, 0.0706, 0.807], ["Hf", 0.6234, 0.9892, 0.7153], ["O", 0.4897, 0.6784, 0.8807], ["Hf", 0.0516, 0.2434, 0.7695], ["O", 0.1552, 0.1457, 0.979], ["O", 0.9624, 0.5753, 0.8898], ["O", 0.9983, 0.1076, 0.9093], ["O", 0.0225, 0.5353, 0.6852], ["O", 0.9543, 0.8073, 0.7607], ["Hf", 0.8016, 0.5172, 0.8895], ["N", 0.7994, 0.8025, 0.6214], ["N", 0.6435, 0.6258, 0.5085], ["N", 0.358, 0.8849, 0.5304], ["O", 0.0737, 0.8782, 0.8943], ["N", 0.1419, 0.0769, 0.5179], ["Hf", 0.5901, 0.379, 0.8429], ["O", 0.3992, 0.8943, 0.6242], ["O", 0.9325, 0.5597, 0.767], ["O", 0.4079, 0.9252, 0.8791], ["Hf", 0.094, 0.3581, 0.5784], ["O", 0.4432, 0.2619, 0.7324], ["Hf", 0.0231, 0.54, 0.825], ["O", 0.5633, 0.9833, 0.5581], ["O", 0.6534, 0.5344, 0.8501], ["O", 0.1484, 0.9732, 0.6243], ["O", 0.0296, 0.6249, 0.6045], ["O", 0.2548, 0.9643, 0.9524], ["O", 0.6449, 0.8309, 0.8906], ["O", 0.0049, 0.2765, 0.9563], ["Hf", 0.1388, 0.6788, 0.5572], ["O", 0.3951, 0.3627, 0.5812], ["O", 0.7659, 0.1303, 0.9303], ["O", 0.1224, 0.4017, 0.6386], ["O", 0.0247, 0.3103, 0.8826], ["O", 0.3273, 0.7088, 0.7842], ["O", 0.2209, 0.294, 0.5452], ["N", 0.3048, 0.6691, 0.5384], ["O", 0.7259, 0.3033, 0.8828], ["O", 0.23, 0.726, 0.6208], ["Hf", 0.695, 0.709, 0.7234], ["Hf", 0.6292, 0.706, 0.8459], ["Hf", 0.8821, 0.2458, 0.9089], ["O", 0.3819, 0.0888, 0.8255], ["O", 0.5151, 0.0806, 0.682], ["Hf", 0.275, 0.6055, 0.7379], ["O", 0.131, 0.6361, 0.7727], ["O", 0.9075, 0.0147, 0.7807], ["O", 0.8385, 0.3835, 0.712], ["O", 0.4325, 0.2446, 0.9515], ["Hf", 0.2796, 0.3288, 0.7233], ["O", 0.1671, 0.6731, 0.6953], ["O", 0.9027, 0.0316, 0.6148], ["Hf", 0.3391, 0.6324, 0.8922], ["O", 0.0701, 0.15, 0.8229], ["O", 0.996, 0.9741, 0.6847], ["Hf", 0.4607, 0.5699, 0.6682], ["O", 0.6937, 0.1204, 0.7535], ["O", 0.4673, 0.91, 0.9794], ["O", 0.7366, 0.5829, 0.947], ["N", 0.5073, 0.2036, 0.6111], ["N", 0.9567, 0.2045, 0.6855], ["Hf", 0.0044, 0.0186, 0.8556], ["O", 0.9957, 0.7691, 0.6658], ["O", 0.5708, 0.2256, 0.5182], ["O", 0.7006, 0.5309, 0.7398], ["O", 0.5666, 0.7549, 0.5794], ["O", 0.6778, 0.2841, 0.6818], ["Hf", 0.6209, 0.5952, 0.5701], ["O", 0.1017, 0.5794, 0.9675], ["Hf", 0.6845, 0.8672, 0.58], ["O", 0.5911, 0.741, 0.965], ["Hf", 0.3547, 0.3683, 0.9179], ["Hf", 0.2441, 0.9002, 0.8991], ["O", 0.4466, 0.3649, 0.8142], ["O", 0.1314, 0.839, 0.5522], ["O", 0.117, 0.329, 0.7177], ["Hf", 0.0284, 0.1006, 0.6403], ["O", 0.1916, 0.0504, 0.8729], ["O", 0.3311, 0.2642, 0.6648], ["Hf", 0.56, 0.3193, 0.5679], ["Hf", 0.4857, 0.8387, 0.9256], ["Hf", 0.961, 0.7627, 0.8852], ["O", 0.9715, 0.433, 0.5407], ["O", 0.0797, 0.621, 0.5058], ["Hf", 0.3593, 0.5186, 0.5612], ["Hf", 0.4406, 0.2162, 0.7923], ["N", 0.868, 0.4141, 0.9355], ["O", 0.0392, 0.7078, 0.8344], ["O", 0.7594, 0.923, 0.9499], ["O", 0.7638, 0.8753, 0.7238], ["O", 0.1916, 0.359, 0.9407], ["Hf", 0.4982, 0.0271, 0.6163], ["Hf", 0.752, 0.9888, 0.8884], ["O", 0.9149, 0.7455, 0.949], ["O", 0.5241, 0.8193, 0.8153], ["Hf", 0.5995, 0.2007, 0.9136]]}, "structure_after_r2scan": {"lattice_angstrom": [[12.272, 0.0, 0.0], [0.0, 12.272, 0.0], [0.0, 0.0, 31.539]], "sites_fractional": [["Ga", 0.04, 0.018, 0.4799], ["Ga", 0.2111, 0.2089, 0.4938], ["Ga", 0.0056, 0.5068, 0.4854], ["Ga", 0.3006, 0.7748, 0.4898], ["Ga", 0.472, 0.9699, 0.5024], ["Ga", 0.7123, 0.2578, 0.4919], ["Ga", 0.5498, 0.5361, 0.4759], ["Ga", 0.728, 0.7404, 0.4816], ["Sb", 0.1217, 0.363, 0.4411], ["Sb", 0.3787, 0.123, 0.4488], ["Sb", 0.1362, 0.861, 0.4385], ["Sb", 0.3823, 0.6286, 0.436], ["Sb", 0.6306, 0.3776, 0.4309], ["Sb", 0.8656, 0.1261, 0.4477], ["Sb", 0.6068, 0.8786, 0.4393], ["Sb", 0.8727, 0.6256, 0.4381], ["Ga", 0.9915, 0.2459, 0.3915], ["Ga", 0.2551, 0.003, 0.3927], ["Ga", 0.0003, 0.7475, 0.3896], ["Ga", 0.2481, 0.496, 0.3913], ["Ga", 0.4938, 0.2445, 0.3911], ["Ga", 0.7459, 0.999, 0.3929], ["Ga", 0.5011, 0.7521, 0.3867], ["Ga", 0.7568, 0.5053, 0.3866], ["Sb", 0.125, 0.125, 0.3405], ["Sb", 0.375, 0.375, 0.3405], ["Sb", 0.125, 0.625, 0.3405], ["Sb", 0.375, 0.875, 0.3405], ["Sb", 0.625, 0.125, 0.3405], ["Sb", 0.875, 0.375, 0.3405], ["Sb", 0.625, 0.625, 0.3405], ["Sb", 0.875, 0.875, 0.3405], ["Ga", 0.0, 0.0, 0.2918], ["Ga", 0.25, 0.25, 0.2918], ["Ga", 0.0, 0.5, 0.2918], ["Ga", 0.25, 0.75, 0.2918], ["Ga", 0.5, 0.0, 0.2918], ["Ga", 0.75, 0.25, 0.2918], ["Ga", 0.5, 0.5, 0.2918], ["Ga", 0.75, 0.75, 0.2918], ["Sb", 0.125, 0.375, 0.2432], ["Sb", 0.375, 0.125, 0.2432], ["Sb", 0.125, 0.875, 0.2432], ["Sb", 0.375, 0.625, 0.2432], ["Sb", 0.625, 0.375, 0.2432], ["Sb", 0.875, 0.125, 0.2432], ["Sb", 0.625, 0.875, 0.2432], ["Sb", 0.875, 0.625, 0.2432], ["Ga", 0.0, 0.25, 0.1946], ["Ga", 0.25, 0.0, 0.1946], ["Ga", 0.0, 0.75, 0.1946], ["Ga", 0.25, 0.5, 0.1946], ["Ga", 0.5, 0.25, 0.1946], ["Ga", 0.75, 0.0, 0.1946], ["Ga", 0.5, 0.75, 0.1946], ["Ga", 0.75, 0.5, 0.1946], ["Sb", 0.125, 0.125, 0.1459], ["Sb", 0.375, 0.375, 0.1459], ["Sb", 0.125, 0.625, 0.1459], ["Sb", 0.375, 0.875, 0.1459], ["Sb", 0.625, 0.125, 0.1459], ["Sb", 0.875, 0.375, 0.1459], ["Sb", 0.625, 0.625, 0.1459], ["Sb", 0.875, 0.875, 0.1459], ["Ga", 0.996, 0.9917, 0.094], ["Ga", 0.2557, 0.2482, 0.0981], ["Ga", 0.0066, 0.493, 0.0971], ["Ga", 0.2447, 0.7544, 0.0955], ["Ga", 0.5049, 0.9952, 0.0998], ["Ga", 0.7495, 0.2524, 0.0934], ["Ga", 0.5008, 0.4999, 0.0931], ["Ga", 0.7554, 0.7469, 0.0966], ["Sb", 0.1462, 0.3834, 0.0478], ["Sb", 0.3692, 0.108, 0.0523], ["Sb", 0.1119, 0.8623, 0.0412], ["Sb", 0.3756, 0.6381, 0.0457], ["Sb", 0.6237, 0.3723, 0.0391], ["Sb", 0.8744, 0.1217, 0.0433], ["Sb", 0.6536, 0.9016, 0.052], ["Sb", 0.8695, 0.6015, 0.0469], ["Ga", 0.0467, 0.221, 0.0092], ["Ga", 0.2234, 0.0201, 0.0008], ["Ga", 0.0019, 0.6978, 0.9936], ["Ga", 0.2333, 0.541, 0.9918], ["Ga", 0.4927, 0.2204, 0.0024], ["Ga", 0.7225, 0.0457, 0.9834], ["Ga", 0.5101, 0.7882, 0.014], ["Ga", 0.7753, 0.4726, 0.985], ["O", 0.5147, 0.4793, 0.5334], ["Hf", 0.8047, 0.2115, 0.7131], ["O", 0.9436, 0.3331, 0.6082], ["O", 0.5921, 0.0374, 0.8914], ["Hf", 0.0302, 0.438, 0.9326], ["O", 0.8791, 0.2679, 0.7742], ["Hf", 0.8329, 0.4359, 0.578], ["N", 0.5776, 0.1985, 0.8369], ["O", 0.8391, 0.4919, 0.642], ["O", 0.2935, 0.4533, 0.7601], ["O", 0.1406, 0.2089, 0.61], ["O", 0.5251, 0.4245, 0.6753], ["Hf", 0.5132, 0.9819, 0.8371], ["Hf", 0.3151, 0.2327, 0.6003], ["O", 0.8731, 0.4653, 0.8316], ["O", 0.557, 0.8406, 0.7204], ["O", 0.2634, 0.2798, 0.8743], ["O", 0.3423, 0.0805, 0.5824], ["Hf", 0.8155, 0.8758, 0.7921], ["Hf", 0.6978, 0.4609, 0.676], ["O", 0.1177, 0.0956, 0.7462], ["Hf", 0.172, 0.7809, 0.7996], ["Hf", 0.8102, 0.45, 0.771], ["Hf", 0.9812, 0.3742, 0.6709], ["Hf", 0.4239, 0.8261, 0.7603], ["Hf", 0.1539, 0.5684, 0.6436], ["Hf", 0.1334, 0.2057, 0.9135], ["Hf", 0.2664, 0.3856, 0.8227], ["O", 0.6543, 0.4426, 0.6025], ["O", 0.2995, 0.5147, 0.6767], ["O", 0.7859, 0.6839, 0.8781], ["O", 0.7886, 0.5996, 0.5765], ["Hf", 0.7365, 0.2061, 0.8134], ["Hf", 0.0264, 0.9613, 0.7424], ["O", 0.8356, 0.1168, 0.8545], ["O", 0.0977, 0.3857, 0.8016], ["Hf", 0.827, 0.9619, 0.6466], ["Hf", 0.3977, 0.7721, 0.5835], ["O", 0.3874, 0.4677, 0.8654], ["O", 0.2385, 0.756, 0.8552], ["Hf", 0.7347, 0.7463, 0.9389], ["O", 0.3002, 0.919, 0.783], ["O", 0.1981, 0.5109, 0.5786], ["O", 0.6862, 0.3625, 0.7984], ["O", 0.7725, 0.842, 0.5213], ["O", 0.1017, 0.9349, 0.8063], ["O", 0.6724, 0.9865, 0.6187], ["N", 0.2649, 0.2317, 0.7795], ["Hf", 0.1425, 0.8353, 0.6601], ["O", 0.743, 0.338, 0.5419], ["Hf", 0.9996, 0.6703, 0.7242], ["O", 0.6868, 0.9593, 0.8226], ["Hf", 0.2182, 0.9774, 0.5589], ["O", 0.7103, 0.726, 0.7884], ["Hf", 0.879, 0.6729, 0.6307], ["O", 0.1889, 0.5245, 0.853], ["O", 0.152, 0.8634, 0.7226], ["O", 0.4183, 0.6736, 0.7143], ["O", 0.6229, 0.6217, 0.6698], ["O", 0.8358, 0.6778, 0.6961], ["O", 0.5249, 0.3381, 0.9039], ["N", 0.8752, 0.8874, 0.8574], ["O", 0.5092, 0.0211, 0.7701], ["O", 0.3209, 0.747, 0.9273], ["O", 0.5987, 0.1431, 0.9714], ["O", 0.7598, 0.0647, 0.6895], ["Hf", 0.5168, 0.2481, 0.6721], ["O", 0.3146, 0.5255, 0.9407], ["N", 0.4431, 0.605, 0.6028], ["Hf", 0.223, 0.0698, 0.8052], ["Hf", 0.6242, 0.0003, 0.7235], ["O", 0.4745, 0.6738, 0.875], ["Hf", 0.0533, 0.2459, 0.7685], ["O", 0.1519, 0.1427, 0.9766], ["O", 0.9736, 0.5589, 0.8901], ["O", 0.9974, 0.1112, 0.9052], ["O", 0.024, 0.5373, 0.6843], ["O", 0.9546, 0.8058, 0.7597], ["Hf", 0.8011, 0.5133, 0.8877], ["N", 0.8018, 0.8135, 0.6172], ["N", 0.6439, 0.6279, 0.5053], ["N", 0.3553, 0.8866, 0.5285], ["O", 0.0701, 0.8761, 0.8926], ["N", 0.1452, 0.0777, 0.5157], ["Hf", 0.5597, 0.3871, 0.8447], ["O", 0.4181, 0.898, 0.621], ["O", 0.9353, 0.5594, 0.7663], ["O", 0.408, 0.9153, 0.8808], ["Hf", 0.0946, 0.3634, 0.5774], ["O", 0.4462, 0.2496, 0.7299], ["Hf", 0.0324, 0.535, 0.8233], ["O", 0.5625, 0.9829, 0.5508], ["O", 0.6466, 0.5334, 0.8533], ["O", 0.151, 0.9761, 0.6239], ["O", 0.0272, 0.6264, 0.6013], ["O", 0.2476, 0.9567, 0.951], ["O", 0.6349, 0.8183, 0.8901], ["O", 0.9969, 0.2709, 0.9574], ["Hf", 0.1385, 0.6823, 0.555], ["O", 0.3949, 0.3636, 0.5773], ["O", 0.7677, 0.1266, 0.93], ["O", 0.1229, 0.4065, 0.6374], ["O", 0.0214, 0.3221, 0.8843], ["O", 0.3182, 0.7089, 0.7805], ["O", 0.2175, 0.2957, 0.5438], ["N", 0.3054, 0.6716, 0.5363], ["O", 0.7353, 0.3011, 0.8796], ["O", 0.2312, 0.7313, 0.6187], ["Hf", 0.6908, 0.7151, 0.7221], ["Hf", 0.6213, 0.7007, 0.8446], ["Hf", 0.882, 0.2414, 0.9086], ["O", 0.3795, 0.0848, 0.8284], ["O", 0.5336, 0.076, 0.6777], ["Hf", 0.2734, 0.6019, 0.7349], ["O", 0.128, 0.6321, 0.7695], ["O", 0.9046, 0.0107, 0.7824], ["O", 0.8371, 0.3889, 0.711], ["O", 0.3998, 0.2595, 0.9597], ["Hf", 0.2827, 0.318, 0.7223], ["O", 0.1701, 0.677, 0.6937], ["O", 0.9111, 0.0573, 0.6085], ["Hf", 0.3189, 0.6213, 0.884], ["O", 0.0679, 0.1512, 0.8211], ["O", 0.9825, 0.9743, 0.6806], ["Hf", 0.4609, 0.5713, 0.6658], ["O", 0.6936, 0.14, 0.7579], ["O", 0.4507, 0.8889, 0.9776], ["O", 0.7343, 0.5799, 0.9454], ["N", 0.5082, 0.208, 0.6087], ["N", 0.9565, 0.2081, 0.6863], ["Hf", 0.0023, 0.0169, 0.8521], ["O", 0.0019, 0.7623, 0.6626], ["O", 0.5779, 0.2279, 0.5167], ["O", 0.6991, 0.5377, 0.7371], ["O", 0.5697, 0.7572, 0.575], ["O", 0.6805, 0.2875, 0.6796], ["Hf", 0.6205, 0.5969, 0.567], ["O", 0.0915, 0.5782, 0.9699], ["Hf", 0.6886, 0.8684, 0.5714], ["O", 0.588, 0.7303, 0.9649], ["Hf", 0.3469, 0.3683, 0.9199], ["Hf", 0.2387, 0.8977, 0.897], ["O", 0.4369, 0.3515, 0.8069], ["O", 0.1302, 0.8427, 0.5505], ["O", 0.1194, 0.3304, 0.7167], ["Hf", 0.0358, 0.1052, 0.6408], ["O", 0.1887, 0.048, 0.8705], ["O", 0.335, 0.264, 0.6624], ["Hf", 0.5618, 0.3248, 0.5653], ["Hf", 0.4716, 0.8108, 0.9248], ["Hf", 0.9597, 0.7599, 0.8844], ["O", 0.9733, 0.4367, 0.539], ["O", 0.082, 0.6249, 0.5032], ["Hf", 0.3596, 0.5217, 0.559], ["Hf", 0.4492, 0.1941, 0.7895], ["N", 0.8583, 0.4099, 0.9377], ["O", 0.035, 0.7037, 0.8331], ["O", 0.7531, 0.9187, 0.9472], ["O", 0.7527, 0.8788, 0.7297], ["O", 0.1805, 0.3588, 0.9402], ["Hf", 0.5101, 0.035, 0.6101], ["Hf", 0.7508, 0.9824, 0.8854], ["O", 0.9109, 0.742, 0.9478], ["O", 0.5142, 0.8172, 0.8115], ["Hf", 0.6135, 0.1977, 0.9074]]}, "definitions": "The barrier for holes is the channel's valence edge less the insulator's, and that for electrons is the insulator's conduction edge less the channel's. By our own rule, the glass's valence edge passes over one filled level for every 20 anions, which in oxides usually puts it 0.2 to 0.7 eV under the highest, and with nitrogen can put it further. Its conduction edge passes over up to as many empty levels that are spread over fewer than ten atoms.", "run_times": ["r²SCAN and HSE06 on the channel's crystal in our DFT code (8 atoms): 64 s on 16 vCPUs (AMD EPYC).", "melt, quench and vibrations of the glass with PET-MAD, 6 runs (99 atoms): 1,754 to 2,446 s each on 4 vCPUs (AMD EPYC).", "r²SCAN relaxation of the glass in our DFT code, 6 runs (99 atoms): 129 to 827 s each on 16 vCPUs (AMD EPYC, Intel Xeon).", "levels of the glass in our DFT code, once with HSE06 and twice with dielectric-dependent PBE0, 6 runs (99 atoms): 423 to 873 s each on 16 vCPUs (AMD EPYC, Intel Xeon).", "melt and quench of the insulator on the channel with PET-MAD, 10 runs (253 atoms): 480 to 1,538 s each on 16 vCPUs (AMD EPYC, Intel Xeon).", "r²SCAN relaxation of the stack in our DFT code, 10 runs (253 atoms): 360 to 1,052 s each on 16 vCPUs (AMD EPYC, Intel Xeon)."]}